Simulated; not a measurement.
{"formula": "Ge3N4", "space_group": "Fd-3m", "property": "point defect", "of": {"defect": "Al on Ge's site", "site": ["Ge", "16d", 0.5, 0.5, 0.5]}, "method": {"name": "HSE06 supercell at one k-point, with the atoms held where r²SCAN left them after a search in PBEsol, and corrected for its size", "program": "VASP 6.6.1, with our DFT code for the band gap and the permittivities, and pydefect 0.10.1 for the correction", "known_error": "Only two deep acceptors' levels were checked, which were 0.06 and 0.13 eV deeper than measured; it binds localised holes less deeply than our study in r²SCAN, by up to 2 eV in the widest gaps."}, "notes": ["Charges from +1 to −1 were calculated, in a supercell of 84 atoms whose images lie 10.1 Å apart. There, at one mean-value k-point, away from Γ, VASP relaxed seven defect structures with PBEsol, and then, with r²SCAN, the best at each charge that the defect held. A relaxation stops, often at its first step in the second functional, once it is predicted to gain under 4 meV more in the first or 8 meV in the second, and that gain is counted. One that runs out of steps may have up to 50 meV left. The size correction (after Kumagai and Oba) uses a static permittivity of 14.8. Of two sites it is on the one that is lowest at a charge of −1, by 0.34 eV in PBEsol. Its other charges were started only there, and on another site its levels may differ.", "Only the nearest neighbours are listed, so longer bonds may be left out.", "The remaining notes are on the crystal's structure and ground state.", "The gap in r²SCAN is typically 20 to 30% too narrow, by our tests."], "caution": "Some of these results are doubtful; see the notes after them.", "structure": {"origin_choice": 2, "cell": {"a": 8.215}, "sites": [["Ge", "8a", 0.125, 0.125, 0.125], ["Ge", "16d", 0.5, 0.5, 0.5], ["N", "32e", 0.2581, 0.2581, 0.2581]], "relaxed_in": "r²SCAN", "starting_structure": "a calculated one from the Materials Project"}, "values": {"host_band_gap_eV": 3.44, "stable_charges": [0, -1], "further_charges_may_be_stable": true, "transition_levels": [{"charges": "0/-1", "above_valence_band_eV": null, "below_conduction_band_eV": null}]}, "ground_state": {"method": "r²SCAN", "program": "our DFT code", "energy_above_hull_meV_per_atom": 108, "magnetic_order": "none"}, "notes_on_the_results": {"notes": ["VASP then ran HSE06 on two of the defect's structures and on the perfect cell, with the atoms held. Those are the states that were stable in r²SCAN or might become so, and the hybrid hasn't tested any other charge. The valence-band top is the perfect cell's highest level, moved by r²SCAN's step from its k-point to the true top, and the gap of 3.4 eV is HSE06's by our DFT code.", "As the Fermi level rises through the gap, the defect's charge goes from 0 to −1. (0/−1) isn't settled: at a charge of 0, the study in r²SCAN, with self-interaction taken out, traps its hole, and the hybrid binds it less than that study does, and by under 0.6 eV if at all, on a structure from that study. It isn't known whether the defect can turn positive.", "Counting from the valence-band top, the study from r²SCAN's energies, in the same gap, has (0/−1) at 0.39 eV. That study's energy at a charge of 0 isn't plain r²SCAN's, whose self-interaction tends to spread a carrier. The trapped hole's energy is taken from its orbital, as calculated in the same structure without that carrier.", "At a charge of −1, it has 6 N at 1.98 Å, where Ge had 6 N at 1.99 Å.", "With self-interaction taken out, the study in r²SCAN traps a hole 0.39 eV from the valence-band top, at a charge of 0. Methods can differ by half an eV or more on such a carrier, even on one structure.", "These further numbers aren't settled. A state at a charge of 0 isn't counted, since a carrier is bound less than in r²SCAN with its self-interaction taken out. If it is counted, then by HSE06's own states, at 0 and −1, (0/−1) lies 0.25 eV above the valence-band top. The energy of so spread a hole depends on the cell. At its one k-point, the perfect crystal's highest filled level lies 0.04 eV below the valence-band top, and the hole gains up to 0.16 eV by exchange with itself.", "No starting structure put a second hole into the first one's distortion, so a state with two may lie lower than any here, which would deepen its level or add one.", "HSE06 often makes so wide a gap too narrow, by a few tenths of an eV or, in the widest, by over 2 eV, so levels may lie further from one edge or both than is given, and one just inside the true gap may be missed.", "The remaining notes are on the crystal's structure and ground state.", "The crystal lies 108 meV per atom above another structure of this formula, one from the Materials Project in space group P31c."]}, "run_times": {"this_property": ["Our DFT code, r²SCAN single point (14 atoms, 4×4×4 k-mesh): 5 s on 4 vCPUs (AMD EPYC).", "Our DFT code, HSE06 single point with band energies (14 atoms, 4×4×4 k-mesh, bands at 1 k-point): 16 s on 16 vCPUs (AMD EPYC).", "Our DFT code, r²SCAN single point with band energies (14 atoms, 5×5×5 k-mesh, bands at 4 k-points): 6 s on 4 vCPUs (AMD EPYC).", "Our DFT code, r²SCAN DFPT Γ-point phonons, permittivity and Born charges with their ground state (14 atoms, 5×5×5 k-mesh, further k-points of its own for the field's response): 42 s on 4 vCPUs (AMD EPYC 9R45).", "pydefect, finite-size charge corrections, 10 runs: 1 to 3 s each on 4 vCPUs (AMD EPYC), summing to 26 s.", "Its runs, timed or not, include those on the perfect crystal, and the semilocal search for the defect's structures."]}}